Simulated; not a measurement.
{"formula": "SnI2", "space_group": "C2/m", "property": "lattice thermal conductivity", "of": {"temperature_K": 300}, "method": {"name": "the phonons' Boltzmann equation with three-phonon, four-phonon and isotope scattering, and wave-like tunnelling between branches, on forces from r²SCAN+rVV10", "program": "The DFT code, phono3py 4.13 and FourPhonon 1.3, with our own scripts for the force constants", "known_error": "In our tests near 300 K, some in PBEsol, crystals that were too anharmonic for this method or had imaginary modes came out at 0.3 to 4 times the measured value."}, "notes": ["An element's sites are numbered in the order in which the structure lists them.", "Wavevectors q are in the reciprocal axes of the conventional cell.", "The values leave out spin–orbit coupling.", "The remaining notes are on the crystal's structure and ground state.", "The gap of a halide in r²SCAN+rVV10 is typically 25 to 35% too narrow, by our tests.", "With spin–orbit coupling a gap in r²SCAN+rVV10 is usually too narrow, so it needn't be nearer the real one than the gap without."], "caution": "Some of these results are doubtful; see the notes after them.", "values": {"conductivity_W_per_m_K": null}, "structure": {"cell": {"a": 14.224, "b": 4.447, "c": 10.924, "beta": 92.15}, "sites": [["Sn", "2a", 0, 0, 0], ["Sn", "4i", 0.267, 0, 0.308], ["I", "4i", 0.0787, 0, 0.7308], ["I", "4i", 0.3528, 0, 0.9224], ["I", "4i", 0.3604, 0, 0.5609]], "relaxed_in": "r²SCAN+rVV10", "starting_structure": "a calculated one from the Materials Project"}, "ground_state": {"method": "r²SCAN+rVV10", "program": "dft", "energy_above_hull_meV_per_atom": 0, "magnetic_order": "none"}, "notes_on_the_results": {"notes": ["The conductivity isn't settled, since at 300 K the calculated widths of its phonons are on average 12.4% of their frequencies, and we trust this perturbation theory only up to 8%. The fitted force constants give no imaginary phonon.", "Much of the heat would pass by tunnelling between modes, which this method overestimates in a crystal of weakly bound layers, chains or molecules. The solution itself came to 0.40 W/(m K), as a mean over directions. That and the figures below may be far off, and count as no values. In our tests, crystals that were too anharmonic mostly came out at 0.4 to 0.9 times their measured conductivities, but CuI at 4 times. The force constants were fitted to the forces in 158 randomly displaced supercells, with Born charges found by perturbation theory with r²SCAN.", "By direction, the solution came to 0.32 W/(m K) along a, 0.56 along b and 0.33 along c, and its principal values are 0.27, 0.38 and 0.56. The lowest lies 39° from the normal to b and c. The lowest isn't settled, since much of it is tunnelling between modes, which this method overestimates across weakly bound layers or chains.", "The heat capacity is 1.07 MJ/(m³ K). In displacements as large as classical thermal motion's, the cubic forces are 25% of the harmonic ones. The strongest bonds set that figure, which says little of a loosely held atom. Over all the modes, most of which carry little heat, the phonons' widths are on average 12.4% of their frequencies. Four-phonon collisions make 20% of the scattering of those that carry the heat.", "Half of the heat is carried by phonons below 23 cm⁻¹, and nine tenths below 80, in a spectrum that reaches 144. Half is carried by free paths of over 4.2 nm, in modes that hold 2.0% of the heat capacity. Half is carried by phonons that are faster than 1.1 km/s, and half by those that live longer than 4.1 ps. These medians follow whichever modes still carry the heat, so more scattering can raise them.", "By frequency, in steps of 10 cm⁻¹ from zero, the shares of the heat are 13, 31, 21, 12, 5, 2, 4, 3, 3 and 3%, with 5% above 100. By branch, counted from the lowest at each wavevector, the first 6 carry 22, 23, 18, 5, 3 and 4%, and the other 21 together 24%.", "These are the 8 modes with the largest shares of the heat on this mesh of 1,050 wavevectors, each with its number of equivalent wavevectors, its frequency, speed and lifetime, and their joint share: branch 3 at q = (1/5, 0, 0), ×2, 10 cm⁻¹, 2.1 km/s, 30 ps, 2.4%; branch 3 at q = (0, 0, 1/7), ×2, 9 cm⁻¹, 2.1 km/s, 31 ps, 2.3%; branch 3 at q = (0, 1/15, 0), ×2, 12 cm⁻¹, 2.4 km/s, 18 ps, 2.1%; branch 3 at q = (1/5, 1/15, 0), ×4, 17 cm⁻¹, 2.3 km/s, 9.9 ps, 1.7%; branch 1 at q = (1/5, 1/15, 0), ×4, 8 cm⁻¹, 1.2 km/s, 32 ps, 1.4%; branch 2 at q = (0, 1/15, 0), ×2, 8 cm⁻¹, 1.6 km/s, 27 ps, 1.3%; branch 2 at q = (0, 0, 1/7), ×2, 6 cm⁻¹, 1.5 km/s, 34 ps, 1.2%; branch 2 at q = (1/5, 0, 0), ×2, 7 cm⁻¹, 1.5 km/s, 26 ps, 1.1%. The modes nearest Γ also stand for the longer waves that the mesh misses, so their shares, and those of the lowest frequencies, depend on the mesh. The four-phonon rates are sampled at random, so the lifetime and share of a mode that is scattered mostly that way can be far off.", "It would be 18% higher without four-phonon scattering, the same with one isotope of each element, and 1% lower by relaxation times, which treat every collision as resisting the flow. Tunnelling between modes gives 41% of it, or 0.17 W/(m K), which is left out of the shares of the heat above. Our own correction for the longest sound waves, which phono3py's mesh samples poorly, gives 6% of the conductivity. In grains of 100 nm, whose walls scatter every phonon, it is 0.38 W/(m K), or 95% as much. That includes 0.17 W/(m K) of tunnelling, which was calculated again with the walls' scattering added to the modes' widths. Of the heat in those grains, tunnelling aside, half is carried below 25 cm⁻¹ and nine tenths below 84, and the lowest three branches carry 59%. Tunnelling isn't calculated again for the mean values without four-phonon scattering and with one isotope of each element, but is held at 0.17 W/(m K).", "By the fitted force constants, the lowest optical mode at Γ is 17 cm⁻¹, moving the atoms mostly along b, with 50% of its kinetic energy on I (46% on I2) and 50% on Sn (38% on Sn2 and 11% on Sn1); and the lowest mode of the waves that double the cell, at q = (0, 0, 1/2), is 12 cm⁻¹, moving the atoms mostly along b, with 53% of its kinetic energy on Sn (53% on Sn2) and 47% on I (25% on I3 and 23% on I1). Under 40 cm⁻¹ the fit can be off by tens of cm⁻¹, and can hide a weak instability. A mode can be low because its atoms are heavy, so these shares needn't show which atom is held most loosely.", "At 300 K its phonons are strongly damped. Heat then also shifts their frequencies, which is left out, and can change the value by a third or more.", "A separate calculation of its harmonic spectrum, by frozen waves, found no imaginary mode at its own wavevectors."]}, "run_times": {"this_property": ["Drawing of randomly displaced supercells: 2 s on 4 vCPUs (AMD EPYC).", "r²SCAN+rVV10 single point, 162 runs: from 8 s (27 atoms, 2×2×2 k-mesh) to 39 s (45 atoms, 18 k-points) on 16 vCPUs (AMD EPYC), summing to 39 min.", "r²SCAN DFPT permittivity and Born charges with their ground state (9 atoms, 48 k-points, further k-points of its own for the field's response): 21 s on 16 vCPUs (AMD EPYC).", "phono3py and FourPhonon, phonon Boltzmann transport with three-phonon scattering and randomly sampled four-phonon processes, after a fit of force constants to given forces (9 atoms, 1,050 three-phonon q-points): 5.7 min on 16 vCPUs (Intel Xeon).", "Together these used 12 vCPU-hours."]}}